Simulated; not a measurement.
{"formula": "VNi12Si3", "space_group": "P4/mmm", "property": "relaxed structure and formation energy", "method": {"name": "r²SCAN", "program": "dft", "known_error": "On magnetic metals in our tests, it missed measured formation enthalpies by 0.08 eV per atom and volumes by 2% on average. Its competing phases and elements may have used any of our builds. Put on one zero, their energies agreed within 0.13 meV per atom in nine of ten, but about one magnetic run in fifty ended in another state."}, "notes": ["A learned potential took the relaxation's first steps, and DFT finished it. No distortion of lower symmetry was looked for, except any that an order of spins or orbitals brings, so the crystal may be unstable against one.", "The hull is built from a list of measured and predicted phases of these elements, in the same method. Most of those were relaxed by a learned potential and then loosely by DFT, which in a few left the potential's cell as it was.", "In our tests the cohesive energies of 22 transition metals missed by 0.4 eV per atom on average, and a compound carries its elements' errors in proportion.", "The states at the Fermi level are averaged over about 0.1 eV.", "A label such as Ni1 counts that element's sites, in the structure's order.", "The formation energy is relative to bcc V, ferromagnetic fcc Ni and diamond Si.", "Our list of phases has no other structure of this formula, so none was compared."], "caution": "Some of these results are doubtful; see the notes after them.", "structure": {"cell": {"a": 3.48, "c": 13.891}, "sites": [["V", "1a", 0, 0, 0], ["Ni", "1c", 0.5, 0.5, 0], ["Ni", "1d", 0.5, 0.5, 0.5], ["Ni", "2h", 0.5, 0.5, 0.2509], ["Ni", "4i", 0, 0.5, 0.1261], ["Ni", "4i", 0, 0.5, 0.3755], ["Si", "1b", 0, 0, 0.5], ["Si", "2g", 0, 0, 0.2538]], "relaxed_in": "r²SCAN", "before_relaxation": {"source": "a calculated one from the Alexandria database", "space_group": "P4/mmm", "cell": {"a": 3.522, "c": 14.038}, "sites": [["V", "1a", 0, 0, 0], ["Ni", "1c", 0.5, 0.5, 0], ["Ni", "1d", 0.5, 0.5, 0.5], ["Ni", "2h", 0.5, 0.5, 0.2507], ["Ni", "4i", 0, 0.5, 0.126], ["Ni", "4i", 0, 0.5, 0.3755], ["Si", "1b", 0, 0, 0.5], ["Si", "2g", 0, 0, 0.2542]]}}, "values": {"formation_energy_eV_per_atom": -0.378, "energy_above_hull_meV_per_atom": 5, "cohesive_energy_eV_per_atom": 5.04, "band_gap_eV": 0.0, "states_at_fermi_level_per_eV_per_atom": 0.3, "unenhanced_sommerfeld_coefficient_mJ_per_K2_per_mol_of_atoms": 0.71, "density_g_per_cm3": 8.29, "volume_Å3_per_atom": 10.51, "magnetic_order": "ferromagnetic", "kind_of_order_is_decided_in_this_method": false, "net_moment_μB_per_formula_unit": 0.09, "dimensions_of_bonding": 3, "is_polar": false, "nearest_neighbours_Å": {"Ni–Si": 2.43, "Ni–Ni": 2.45, "V–Ni": 2.46}, "neighbours": {"V": "12 Ni (4 at 2.46 and 8 at 2.47 Å) [cuboctahedron]", "Ni1": "4 V at 2.46 Å and 8 Ni at 2.47 Å [cuboctahedron]", "Ni2, Ni3 and Ni5": "8 Ni at 2.45 to 2.46 Å and 4 Si at 2.43 to 2.46 Å [cuboctahedron]", "Ni4": "8 Ni (6 at 2.46 and 2 at 2.47 Å), 2 V at 2.47 Å and 2 Si at 2.48 Å [cuboctahedron]", "Si1 and Si2": "12 Ni at 2.43 to 2.48 Å [cuboctahedron]"}, "shortest_distances_of_other_pairs_Å": {"Si–Si": 3.42, "V–V": 3.48, "V–Si": 3.53}, "lowest_mixture_of_other_formulas": [{"formula": "Ni3Si", "space_group": "Pm-3m", "share_of_atoms": 0.75, "formation_energy_eV_per_atom": -0.437, "structure_is_from": "the Materials Project"}, {"formula": "VNi3", "space_group": "I4/mmm", "share_of_atoms": 0.25, "formation_energy_eV_per_atom": -0.223, "structure_is_from": "the Materials Project"}], "energy_above_that_mixture_meV_per_atom": 5}, "notes_on_the_results": {"notes": ["The relaxed crystal is itself among the listed phases, one from Alexandria.", "The magnetic order is undecided, since the lowest states are too close to rank with confidence. DFT often gives a metal weak moments that the real one lacks, so this one's may not be real."]}, "run_times": {"relaxation_and_ground_state": ["The learned potential PET-OMat, first guess at the structure, which DFT may not use (16 atoms): 8 s on 4 vCPUs (Intel Xeon).", "r²SCAN single point, 4 runs (16 atoms): from 12 s (256 k-points, light settings) to 28 s (256 k-points, spin-polarised, light settings) on 4 vCPUs (AMD EPYC), summing to 78 s.", "r²SCAN single point, 6 runs: from 15 s (16 atoms, 1,350 k-points) to 53 s (16 atoms, 1,350 k-points, spin-polarised) on 16 vCPUs (AMD EPYC), summing to 2.6 min.", "r²SCAN relaxation, 2 runs (16 atoms, 256 k-points, spin-polarised, 5 steps): 11 to 19 s each on 16 vCPUs (AMD EPYC).", "r²SCAN single point with band energies (16 atoms, 1,350 k-points, bands at 141 k-points, spin-polarised): 56 s on 16 vCPUs (AMD EPYC).", "Together these used 70 vCPU-minutes."]}}